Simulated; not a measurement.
{"formula": "C16H16N2O", "space_group": "P-1", "property": "spin–orbit splittings at the band edges", "method": {"name": "r²SCAN with spin–orbit coupling", "program": "dft", "known_error": "In our tests on 11 semiconductors with no atom heavier than tellurium, r²SCAN's split-off energies were typically 5% under the measured ones (in Carrier and Wei, arXiv:cond-mat/0403409), while its gaps are usually too narrow, and its spin splittings have had only one test against measurement (Sakano et al., arXiv:1205.3005)."}, "notes": ["The bands, and so the gap, were made self-consistent with spin–orbit coupling, with no atom moved.", "The crystal has an inversion, which with time reversal keeps every level twofold, so no band's spins are split.", "Coordinates of k are in the reciprocal axes of the conventional cell.", "The remaining notes are on the crystal's structure and ground state.", "In a crystal of molecules, the gap in r²SCAN+rVV10 was typically 35 to 45% narrower than by G₀W₀ in our tests."], "structure": {"cell": {"a": 8.26, "b": 8.521, "c": 9.87, "alpha": 88.21, "beta": 72.92, "gamma": 65.44}, "sites": [["C", "2i", 0.0158, 0.2393, 0.4758], ["C", "2i", 0.0785, 0.1118, 0.8237], ["C", "2i", 0.0823, 0.1385, 0.5792], ["C", "2i", 0.1267, 0.201, 0.334], ["C", "2i", 0.1446, 0.3782, 0.7825], ["C", "2i", 0.1626, 0.2306, 0.8532], ["C", "2i", 0.2137, 0.7092, 0.2284], ["C", "2i", 0.2229, 0.4846, 0.8115], ["C", "2i", 0.2613, 0.9961, 0.5373], ["C", "2i", 0.258, 0.1924, 0.9543], ["C", "2i", 0.3033, 0.0629, 0.2927], ["C", "2i", 0.321, 0.4439, 0.9098], ["C", "2i", 0.3224, 0.8822, 0.6411], ["C", "2i", 0.3388, 0.2973, 0.9814], ["C", "2i", 0.369, 0.9606, 0.3938], ["C", "2i", 0.4844, 0.709, 0.5976], ["H", "2i", 0.0176, 0.899, 0.0771], ["H", "2i", 0.0697, 0.4103, 0.7046], ["H", "2i", 0.076, 0.2803, 0.2544], ["H", "2i", 0.1211, 0.6517, 0.4932], ["H", "2i", 0.2073, 0.6007, 0.758], ["H", "2i", 0.229, 0.5749, 0.2223], ["H", "2i", 0.2896, 0.7226, 0.2975], ["H", "2i", 0.2761, 0.7366, 0.1222], ["H", "2i", 0.2702, 0.0778, 0.0093], ["H", "2i", 0.3906, 0.0338, 0.1827], ["H", "2i", 0.381, 0.5288, 0.9302], ["H", "2i", 0.3857, 0.276, 0.4483], ["H", "2i", 0.4163, 0.2644, 0.058], ["H", "2i", 0.4695, 0.6374, 0.5156], ["H", "2i", 0.5056, 0.8517, 0.3609], ["H", "2i", 0.4951, 0.6359, 0.6894], ["O", "2i", 0.2686, 0.8408, 0.8802], ["N", "2i", 0.0207, 0.8354, 0.2796], ["N", "2i", 0.2309, 0.9318, 0.7774]], "relaxed_in": "r²SCAN+rVV10", "starting_structure": "a measured one from the Crystallography Open Database"}, "values": {"r²SCAN_gap_without_the_coupling_eV": 2.27, "r²SCAN_gap_with_the_coupling_eV": 2.27, "valence_top_at": "zone-boundary point k = (0, 0.5, 0)", "conduction_bottom_at": "near k = (0.38, 0.44, −0.31)", "valence_spin_splitting_meV": 0, "valence_spin_splitting_coefficient_α_eV_Å": 0, "conduction_spin_splitting_meV": 0, "conduction_spin_splitting_coefficient_α_eV_Å": 0}, "ground_state": {"method": "r²SCAN+rVV10", "program": "dft", "energy_above_hull_meV_per_atom": 214, "magnetic_order": "none"}, "notes_on_the_results": {"notes": ["Without the coupling, neither edge is a threefold level that lies clear of the other bands, so no split-off energy is given.", "The remaining notes are on the crystal's structure and ground state.", "Its volume ends 6% smaller than in the measured structure from which it began. The calculation leaves out thermal and zero-point expansion."]}, "run_times": {"this_property": ["r²SCAN single point, 2 runs (70 atoms): 15 s (18 k-points) and 35 s (80 k-points) on 16 vCPUs (Intel Xeon).", "r²SCAN single point with band energies, 3 runs (70 atoms, 18 k-points): from 24 s (bands at 15 k-points) to 45 s (bands at 97 k-points) on 16 vCPUs (Intel Xeon), summing to 1.7 min.", "r²SCAN+SOC single point with band energies (70 atoms, 18 k-points, with a search for the band edges over many further k-points): 20 s on 16 vCPUs (AMD EPYC).", "Together these used 46 vCPU-minutes."]}}